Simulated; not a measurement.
{"formula": "SrMg2Sn2", "space_group": "P4/nmm", "property": "electric field gradients and quadrupole couplings", "method": {"name": "r²SCAN", "program": "dft", "known_error": "In our tests on 74 crystals, 83 quadrupole couplings of various elements lay typically 10% from the measured ones, and within 25% four times in five, though small ones can be far off."}, "notes": ["The gradients are for atoms at rest. Vzz is the tensor's principal value of largest size. A coupling is the size of eQVzz/h, for the isotope's tabulated quadrupole moment Q (Stone, IAEA, INDC(NDS)-0833, 2021). A site's number counts its element's sites in the structure's order.", "Spin–orbit coupling is left out, which can move the gradients at and beside Sn. In our tests it moved some heavy elements' by next to nothing, and Bi's in Bi₂Se₃ by over half."], "values": {"sites": {"Sr1": {"Vzz_1e21_V_per_m2": 1.81, "asymmetry": 0.0, "isotope": "87Sr", "quadrupole_coupling_size_MHz": 13.4, "highest_NQR_line_MHz": 2.23}, "Sr2": {"Vzz_1e21_V_per_m2": 1.3, "asymmetry": 0.0, "isotope": "87Sr", "quadrupole_coupling_size_MHz": 9.62, "highest_NQR_line_MHz": 1.6}, "Mg1": {"Vzz_1e21_V_per_m2": -0.27, "asymmetry": 0.0, "Vzz_axis": "along c", "isotope": "25Mg", "quadrupole_coupling_size_MHz": 1.29, "highest_NQR_line_MHz": 0.386}, "Mg2": {"Vzz_1e21_V_per_m2": -0.95, "asymmetry": 0.0, "Vzz_axis": "along c (towards a neighbouring Sn)", "isotope": "25Mg", "quadrupole_coupling_size_MHz": 4.56, "highest_NQR_line_MHz": 1.37}, "Mg3": {"Vzz_1e21_V_per_m2": 0.36, "asymmetry": 0.33, "Vzz_axis": "at right angles to c", "isotope": "25Mg", "quadrupole_coupling_size_MHz": 1.72, "highest_NQR_line_MHz": 0.506}, "Sn1": {"Vzz_1e21_V_per_m2": -20.8, "asymmetry": 0.0}, "Sn2": {"Vzz_1e21_V_per_m2": 0.8, "asymmetry": 0.0}, "Sn3": {"Vzz_1e21_V_per_m2": 16.6, "asymmetry": 0.0}, "Sn4": {"Vzz_1e21_V_per_m2": 13.3, "asymmetry": 0.0}}}, "structure": {"origin_choice": 2, "cell": {"a": 4.797, "c": 24.381}, "sites": [["Sr", "2c", 0.25, 0.25, 0.1292], ["Sr", "2c", 0.25, 0.25, 0.6186], ["Mg", "2a", 0.75, 0.25, 0], ["Mg", "2c", 0.25, 0.25, 0.4336], ["Mg", "4f", 0.75, 0.25, 0.2533], ["Sn", "2b", 0.75, 0.25, 0.5], ["Sn", "2c", 0.25, 0.25, 0.3205], ["Sn", "2c", 0.25, 0.25, 0.8154], ["Sn", "2c", 0.25, 0.25, 0.9327]], "relaxed_in": "r²SCAN", "starting_structure": "a guess, made by putting other elements into another crystal's structure, and relaxing or resizing it with learned potentials"}, "ground_state": {"method": "r²SCAN", "program": "dft", "energy_above_hull_meV_per_atom": 0, "magnetic_order": "none"}, "notes_on_the_results": {"notes": ["At Sr1, Sr2, Sn1, Sn2, Sn3 and Sn4, a coarser mesh of k-points may change the gradient by up to a quarter, or by 0.04 × 10²¹ V/m² where it is small."]}, "run_times": {"this_property": ["r²SCAN single point with electric field gradients, 2 runs (20 atoms): 9 s (162 k-points) and 13 s (507 k-points) on 16 vCPUs (AMD EPYC)."]}}